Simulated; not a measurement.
{"material": "amorphous Al₄₁Sr₃₀Si₂₉ oxide", "family": "silicate, aluminate and oxynitride glasses", "design": {"Al": 41, "Mg": 0, "Sr": 30, "La": 0, "Y": 0, "Sc": 0, "Ta": 0, "Ti": 0, "nitrogen": 0}, "nominal_atomic_percent": {"Al": 16.43, "Sr": 12.02, "Si": 11.62, "O": 59.92}, "method": "A learned potential (a NEP fitted to r²SCAN) cooled 16 melts of about 401 atoms from 3490 K at 7 K/ps in LAMMPS. Anions were kept from pairing in the melts, and any percentage of N in the name is of the anions. The densities and neighbours are the potential's, at 300 K, over the 16 that stayed amorphous. The mean coordination counts the anions around a cation, which lie within 2.4 Å of Al, 2.1 Å of Si and 3.3 Å of Sr. The neighbours are counted in the same way. The rest are means over small cells, which the potential quenched faster. r²SCAN in the DFT code relaxed the atoms without spin, in a cell whose volume the potential had set, and HSE06 was run on the result. A gap lies between a cell's highest filled and lowest empty levels at Γ, so tail and defect states count. The formation energy is from the elements' crystals and O₂ and N₂ molecules, with no correction. The quench is many orders of magnitude faster than any real melt's, and the glass has no hydrogen or pores, so a deposited film may be denser or lighter. This composition may crystallise or unmix when it is really melted.", "check_against_measurements": {"summary": "This method's density was compared with 56 measurements on bulk silicate, aluminate and oxynitride glasses, of which 23 were new after the potential's last refit. It was 4% low on average and 11% low at worst, in the only glass with Ta, and a change between two glasses was off by 3.7% (root mean square). Only one glass had Ti, and every one with nitrogen also had Mg, Sr, Sc, Y or La. The number density is the same quantity over the known mean mass, so it has the same errors. No deposited film was compared, and nor was any gap, formation energy or coordination number.", "properties": {"density": {"bar": "met", "least_change_taken_as_resolved": "8%"}, "number density": {"bar": "met", "least_change_taken_as_resolved": "8%"}}}, "density_g_per_cm3": {"mean": 3.221, "standard_error": 0.011}, "atoms_per_nm3": {"mean": 69.72, "standard_error": 0.24}, "mean_coordination": {"mean": 4.934, "standard_error": 0.016}, "formation_energy_ev_per_atom": {"mean": -3.17, "standard_error": 0.008}, "r2scan_gap_ev": {"mean": 4.181, "standard_error": 0.09}, "hse06_gap_ev": {"mean": 5.226, "standard_error": 0.09}, "each_glass_density_g_per_cm3": [3.305, 3.24, 3.231, 3.158, 3.165, 3.245, 3.237, 3.219, 3.177, 3.18, 3.175, 3.298, 3.227, 3.225, 3.262, 3.186], "neighbours": {"Al": {"O": {"number": 4.065, "distance_angstrom": 1.775}}, "Si": {"O": {"number": 4.001, "distance_angstrom": 1.636}}, "Sr": {"O": {"number": 7.022, "distance_angstrom": 2.694}}}, "small_cells": {"asked": 6, "relaxed": 5, "with_hse06": 5, "whose_relaxation_ended_early": 0, "with_crystalline_order": 0}, "run_times": ["a learned potential's quench at 7 K/ps in LAMMPS, 4 melts to a run, 4 runs (399 to 402 atoms): 3,981 to 4,744 s each on 4 vCPUs (AMD EPYC).", "a learned potential's quench of 6 small cells in LAMMPS (82 atoms): 264 s on 4 vCPUs (AMD EPYC).", "r²SCAN relaxation, 5 runs (78 to 82 atoms): 28 to 59 s each on 16 vCPUs (Intel Xeon).", "r²SCAN single point, 5 runs (78 to 82 atoms): 12 to 19 s each on 16 vCPUs (Intel Xeon).", "HSE06 single point, 5 runs (78 to 82 atoms): 28 to 37 s each on 16 vCPUs (Intel Xeon)."]}